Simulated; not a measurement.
{"formula": "Tl2SnS3", "space_group": "C2/m", "property": "refractive index and optical absorption", "method": {"name": "r²SCAN+rVV10 by independent particles, moved to HSE06's gap, without excitons, local fields, phonons or spin–orbit coupling", "program": "dft", "known_error": "In our tests on 54 crystals with direct gaps over 1.2 eV, it missed the refractive index measured below the gap by 3% on average, while Abbe numbers were about a quarter too high, and absorption near the edge was often only half the measured."}, "notes": ["If p, d or f levels of Tl form a band edge, spin–orbit coupling mixes them, which can brighten a weak or forbidden transition, though not one that parity forbids, and can shrink the spread between polarisations.", "The onsets share the error of HSE06's gap. In our tests on 56 compounds of Tl, Pb or Bi, HSE06 without spin–orbit coupling missed the measured gap by 0.5 eV on average, and was usually too wide.", "The remaining notes are on the crystal's structure and ground state.", "A real form can lie above another if it is made at high pressure or temperature. DFT can also misrank two forms, as r²SCAN puts rutile above anatase, and hcp Co above bcc.", "Without spin–orbit coupling, a narrow gap in r²SCAN+rVV10 of a compound of Sb, Te, Hg or Tl can be too wide as well as too narrow.", "With spin–orbit coupling a gap in r²SCAN+rVV10 is usually too narrow, so it needn't be nearer the real one than the gap without."], "caution": "Some of these results are doubtful; see the notes after them.", "values": {"refractive_index_at_long_wavelengths": 2.76, "electronic_permittivity": 7.64, "refractive_index_at_589_nm": 3.18, "refractive_index_at_589_nm_by_polarisation": {"at 32° from c": 3.06, "along b": 3.21, "at 28° from a": 3.26}, "birefringence_at_long_wavelengths": 0.106, "birefringence_at_589_nm": 0.204, "abbe_number": null, "onset_of_direct_absorption_at_1_per_μm_eV": 1.67, "onset_above_band_gap_eV": 0.27, "onset_of_direct_absorption_at_10_per_μm_eV": 2.44, "direct_absorption_at_589_nm_per_μm": 2.5, "efficiency_of_an_ideal_solar_cell_0.5_μm_thick_by_direct_absorption_percent": 22.9}, "structure": {"cell": {"a": 22.97, "b": 3.851, "c": 7.376, "beta": 93.69}, "sites": [["Tl", "4i", 0.0076, 0, 0.2535], ["Tl", "4i", 0.1614, 0, 0.7854], ["Sn", "4i", 0.3496, 0, 0.7224], ["S", "4i", 0.2172, 0, 0.2815], ["S", "4i", 0.4099, 0, 0.4742], ["S", "4i", 0.4139, 0, 0.9874]], "relaxed_in": "r²SCAN+rVV10", "starting_structure": "a measured one from the Crystallography Open Database"}, "ground_state": {"method": "r²SCAN+rVV10", "program": "dft", "energy_above_hull_meV_per_atom": 18, "magnetic_order": "none"}, "notes_on_the_results": {"notes": ["Every transition is moved up by 0.37 eV, which makes the least direct gap 1.48 eV, as in HSE06. The band gap in HSE06 is 1.40 eV, and without phonons nothing is absorbed between the two.", "The transition across r²SCAN+rVV10's least direct gap, at Γ, is forbidden or nearly so: its Kane energy 2|p|²/m is under 0.01 eV. The first transition at that point whose mean Kane energy is 1 eV or more lies 0.10 eV higher.", "Some polarisation reaches 1 per μm at 1.59 eV, and at 2.16 eV all of them do, a spread of 0.57 eV. The first polarisation lies at 4° from a and the last along b, 90° apart.", "Up to 8 eV, the mean ε₂, smoothed, has a peak of 12 at 4.9 eV.", "Light of 589 nm lies above the direct gap, so the index there is the real part of a complex one, which we haven't tested and which can change fast with the wavelength. The mean index rises by 0.2145 from 656 to 486 nm, for an Abbe number of 10.2, which doesn't count, since the crystal absorbs at or near those wavelengths.", "Sunlight (AM1.5G) offers 32.7 mA/cm² above the band gap of 1.40 eV, of which a film 500 nm thick on a mirror, with no reflection at its front, absorbs 22.6 by direct transitions. With only the radiative loss of a perfect absorber with that gap, a film's efficiency would be 22.9%.", "Spin–orbit coupling, which is left out, narrows the band gap by 0.24 eV, but hardly changes the least direct one.", "The remaining notes are on the crystal's structure and ground state.", "The crystal lies 18 meV per atom above another structure of this formula, one from our own calculations in space group Pnma."]}, "run_times": {"this_property": ["HSE06 single point with band energies (12 atoms, 64 k-points, bands at 4 k-points): 34 s on 16 vCPUs (Intel Xeon).", "r²SCAN+rVV10 single point with independent-particle optics, 2 runs (12 atoms, 60 k-points): 19 s (1 k-point for the optics, 19 empty bands) and 8.2 min (59 empty bands) on 4 vCPUs (AMD EPYC).", "Together these used 43 vCPU-minutes."]}}